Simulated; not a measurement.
{"formula": "MgVBO4", "space_group": "Cmcm", "property": "effective masses", "method": {"name": "r²SCAN+U without spin–orbit coupling or phonons, as the bare bands' conductivity masses, averaged over each edge's carriers at 300 K", "program": "The DFT code and BoltzTraP2 26.3.1"}, "notes": ["A carrier's mass is the harmonic mean over directions.", "The distance to the next band is the least at one k-point, among the states within 0.1 eV of the edge.", "The masses are averaged over magnetic domains.", "The moments are held in their order, which a real crystal may have lost at 300 K. Another order, even of nearly the same energy, can halve or double a heavy mass.", "These masses can depend strongly on the U, and with the same U two codes differed by a quarter in one of our tests. Real carriers in such a crystal may hop as small polarons, which are left out.", "The remaining notes are on the crystal's structure and ground state.", "In our tests on oxides, the gap in r²SCAN with a U missed measured ones by 0.5 eV on average, and was about as often too wide as too narrow.", "r²SCAN+U can choose the wrong magnetic order, or give one to a crystal that really has none."], "caution": "Some of these results are doubtful; see the notes after them.", "values": {"electron_mass_mₑ": 8.2, "electron_masses_by_direction_mₑ": {"along b": 5.5, "along c": 9.6, "along a": 12}, "electron_density_of_states_mass_mₑ": 7.5, "effective_density_of_conduction_states_at_300_K_per_cm3": 5.1e+20, "distance_to_the_next_conduction_band_of_its_spin_eV": 0.0, "hole_mass_mₑ": 8.4, "hole_masses_by_direction_mₑ": {"along b": 6.2, "along c": 9.7, "along a": 11}, "hole_density_of_states_mass_mₑ": 13, "effective_density_of_valence_states_at_300_K_per_cm3": 1.1e+21, "distance_to_the_next_valence_band_of_its_spin_eV": 0.0}, "structure": {"cell": {"a": 5.234, "b": 7.91, "c": 6.052}, "sites": [["Mg", "4c", 0, 0.3304, 0.25], ["V", "4a", 0, 0, 0], ["B", "4c", 0, 0.6569, 0.25], ["O", "8f", 0, 0.2415, 0.5534], ["O", "8g", 0.2323, 0.5379, 0.25]], "relaxed_in": "r²SCAN+U (U = 1 eV on V)", "starting_structure": "a calculated one from the Alexandria database"}, "ground_state": {"method": "r²SCAN+U", "program": "dft", "energy_above_hull_meV_per_atom": 94, "magnetic_order": "antiferromagnetic"}, "notes_on_the_results": {"notes": ["The gap of these bands, 1.71 eV, is well under HSE06's, 3.33, but HSE06 can overstate the gaps of such compounds, so either may be the nearer.", "The magnetic cell is twice as large as the crystal's primitive cell. That folds the bands, so the next band can be the same one, brought from another wavevector."], "on_the_method": {"known_error": "We have no test on magnets or on bands as narrow as its electrons' and holes', whose masses depend strongly on the functional and the U, and whose real carriers often hop as small polarons."}}, "run_times": {"this_property": ["r²SCAN+U single point with band energies, 6 runs (28 atoms, 144 k-points, spin-polarised): from 11 s (bands at 1 k-point) to 71 s (bands at 320 k-points) on 16 vCPUs (AMD EPYC), summing to 4.2 min.", "BoltzTraP2, band interpolation and Boltzmann transport (28 atoms, 12 bands, 408 irreducible k-points): 7 s on 4 vCPUs (AMD EPYC).", "Together these used 67 vCPU-minutes."]}}